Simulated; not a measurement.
{"material": "amorphous Sb₃₀Te₇₀", "family": "infrared chalcogenide glasses", "design": {"base": "Te", "second": "Sb", "second_percent": 30, "third": null, "third_percent": 0, "fourth": null, "fourth_percent": 0}, "nominal_atomic_percent": {"Sb": 30.0, "Te": 70.0}, "method": "One cell of this glass, which learned potentials quenched from the melt and DFT then relaxed. One cell's values scatter about the glass's. The melts were cooled under a load, which was chosen to bring six trial glasses near their measured densities. So fast a quench leaves more disorder than a real glass has, and the composition may really crystallise or unmix. The cells were relaxed in r²SCAN+rVV10 at one k-point, without spin, first by VASP and then more tightly by our DFT code, which moved this cell's atoms by up to 0.77 Å. The density, the neighbours, the spectrum and HSE06's levels are our DFT code's, of the cells as it left them. The moduli, the formation energy and any dielectric constant are VASP's, of the cells as VASP had left them. A cell counts as relaxed if no force is over 0.15 eV/Å. A learned potential proposes how the ions follow a strain or a field, and directions in which it slides are pinned. That can leave one cell's modulus a fifth too high. The moduli are Voigt's averages, an upper bound. Neighbours are counted within 0.4 Å of the sum of their covalent radii but not across four-membered rings, and their means are over the atoms. The mean bond length averages each kind of bond's median. The formation energy is from the elements' crystals and molecules, whose runs had their own cutoff and k-meshes, with no correction. The electrons' responses are plain r²SCAN's. The spectrum is our DFT code's, of independent electrons on a 2×2×2 mesh, with the empty bands raised by HSE06's shift. Tauc's line is fitted where α is 100,000 to 400,000 per cm. The index is at 1550 nm, from that spectrum alone. The index leaves out the defects' absorption, below the Tauc gap or under 0.25 eV in r²SCAN. From that cut up to the foot of the range of Tauc's fit, or to 0.2 eV above the cut if that is higher, ε₂ is capped by a curve of Tauc's form, (1 − cut/E)², which is scaled to meet the spectrum there, so that ε₂ falls to zero with no step. That shape is a choice. The cut, and the share of ε₂ that the cap keeps, are the whole glass's. A nearly gapless cell's index can be a fifth from the others'. In plain r²SCAN this cell's gap is 0.32 eV at Γ, but 0.09 eV on the spectrum's mesh, so a gap at Γ overstates its band gap.", "check_against_measurements": {"summary": "Against measurements on chalcogenide films and glasses, this method's mean error, and its root-mean-square error in a change, were: density 3% low and 4% (32 cases, and 1 with no value); Young's modulus 14% low and 20% (32 cases); index 7% high and 11% (18 cases); dielectric constant κ 4% high and 24% (8 cases, and 2 with no value); Tauc gap 22% low and 29% (27 cases). Over amorphous materials of all sorts, they were 1% high and 2% for 50 bond lengths, and 1% high and 13% for 53 coordination numbers. Between like materials the Tauc gap did no better than predicting no change. There were too few cases to judge dielectric constant κ. No formation energy or thermal conductivity was compared. The check didn't have the cap on the spectrum, or our DFT code's relaxation, spectra and levels, so the errors with those are untested.", "properties": {"density": {"bar": "met", "least_change_taken_as_resolved": "10%"}, "Young's modulus": {"bar": "missed, with an error in a change of 20%, against a bar of 13% and 44% for predicting no change", "least_change_taken_as_resolved": "22%"}, "refractive index": {"bar": "missed, with an error in a change of 11%, against a bar of 3.5% and 22% for predicting no change", "least_change_taken_as_resolved": "13%"}, "mean bond length": {"bar": "missed, with an error in a change of 2.7% among films, against a bar of 2% and 22% for predicting no change", "least_change_taken_as_resolved": "4%"}, "mean coordination number": {"bar": "missed, with an error in a change of 13% (15% among films), against a bar of 10% and 69% for predicting no change", "least_change_taken_as_resolved": "17%"}}, "failed": {"Tauc gap, between like materials": "an error in a change of 29%, against a bar of 9% and 24% for predicting no change"}}, "atoms_in_the_cell": {"Sb": 30, "Te": 70}, "density_g_per_cm3": 5.86, "youngs_modulus_gpa": null, "mean_coordination": 2.58, "mean_bond_length_angstrom": 2.886, "formation_energy_ev_per_atom": 0.021, "refractive_index": 4.906, "tauc_gap_ev": 0.696, "bulk_modulus_gpa": null, "shear_modulus_gpa": null, "hse06_gap_between_levels_at_gamma_ev": 0.483, "failures": ["It gave no response to a field. As VASP had left it, its gap in r²SCAN is under 0.25 eV, which is too narrow for a finite field."], "structure_from_the_learned_potential": {"cubic_cell_side_angstrom": 15.097, "positions_angstrom": {"Sb": [[7.153, 14.617, 2.847], [10.825, 6.42, 10.194], [12.532, 0.01, 5.408], [1.933, 8.446, 7.503], [11.467, 8.022, 14.46], [9.358, 5.144, 6.367], [8.08, 6.504, 13.322], [2.271, 11.225, 5.015], [6.812, 11.655, 7.926], [0.295, 8.733, 2.056], [7.792, 12.593, 11.817], [0.83, 12.538, 13.313], [14.399, 5.757, 9.479], [0.599, 1.717, 3.224], [9.964, 2.291, 1.858], [1.547, 3.347, 6.945], [4.603, 11.886, 1.434], [11.438, 3.7, 13.69], [7.003, 2.699, 4.852], [8.815, 7.158, 2.984], [5.862, 9.125, 4.694], [6.551, 0.568, 9.359], [0.387, 6.108, 14.316], [2.251, 3.733, 11.335], [3.569, 0.217, 14.426], [0.576, 11.978, 8.771], [13.105, 9.5, 11.04], [9.272, 12.057, 4.755], [10.605, 13.264, 8.643], [12.636, 0.317, 14.726]], "Te": [[6.522, 6.3, 10.633], [6.414, 0.268, 13.658], [12.544, 8.211, 8.462], [13.026, 6.15, 12.579], [1.621, 6.577, 10.873], [6.461, 8.648, 1.99], [9.333, 10.167, 0.237], [9.604, 5.669, 0.69], [0.559, 14.655, 0.073], [6.449, 9.636, 12.516], [9.796, 2.578, 5.045], [11.355, 5.756, 4.27], [0.62, 9.065, 14.343], [12.566, 0.31, 8.964], [14.767, 14.802, 7.157], [8.86, 10.873, 9.744], [1.538, 11.433, 2.197], [2.989, 3.404, 4.314], [6.06, 5.027, 14.669], [13.95, 2.803, 5.134], [12.355, 8.199, 4.992], [13.589, 6.31, 1.344], [3.665, 12.261, 13.551], [9.225, 14.903, 10.832], [12.857, 12.258, 10.29], [6.867, 2.204, 1.953], [3.185, 2.963, 0.187], [9.211, 4.311, 11.854], [8.48, 7.195, 8.731], [3.051, 0.681, 11.44], [7.215, 13.04, 0.526], [14.855, 10.371, 6.49], [2.621, 8.446, 4.717], [0.615, 14.393, 11.159], [13.096, 10.499, 13.95], [10.164, 14.692, 2.76], [3.65, 0.874, 8.321], [4.161, 6.254, 13.114], [4.014, 4.18, 8.351], [7.488, 3.377, 8.218], [4.516, 6.875, 7.564], [6.856, 5.534, 4.459], [1.597, 14.551, 4.797], [11.719, 4.308, 7.935], [10.096, 8.65, 11.976], [9.778, 1.274, 14.277], [12.975, 2.586, 1.265], [4.232, 0.454, 5.606], [8.082, 13.936, 6.695], [5.881, 2.207, 11.595], [13.486, 10.87, 2.361], [0.858, 9.925, 10.722], [3.975, 9.212, 13.681], [11.795, 12.158, 6.0], [13.073, 1.814, 12.328], [5.331, 11.88, 4.391], [0.798, 2.997, 13.809], [2.615, 6.22, 1.323], [4.022, 14.569, 2.141], [0.233, 5.889, 6.747], [0.126, 2.902, 9.7], [10.058, 2.291, 8.885], [10.632, 12.069, 13.791], [8.552, 9.585, 5.955], [5.463, 13.04, 10.187], [14.011, 14.289, 3.175], [5.16, 8.664, 9.894], [10.98, 9.571, 2.794], [3.363, 10.991, 8.049], [0.924, 5.08, 3.173]]}}, "structure_relaxed_by_dft": {"cubic_cell_side_angstrom": 15.278, "positions_angstrom": {"Sb": [[7.585, 14.697, 2.794], [10.882, 6.707, 9.987], [12.903, 15.21, 5.507], [2.201, 8.4, 7.503], [11.565, 8.049, 14.25], [9.375, 5.133, 6.709], [7.838, 7.015, 13.383], [2.324, 11.302, 5.01], [6.904, 12.037, 7.892], [0.225, 8.766, 1.957], [7.848, 12.623, 11.836], [0.859, 12.494, 13.384], [14.873, 5.517, 9.437], [0.107, 1.573, 2.568], [9.967, 2.457, 2.166], [1.466, 3.194, 6.275], [4.567, 11.952, 1.5], [11.442, 4.239, 13.583], [6.953, 2.684, 5.062], [8.765, 7.354, 3.406], [5.946, 9.439, 5.009], [6.634, 0.819, 9.549], [0.198, 6.237, 14.291], [2.365, 3.621, 11.632], [3.523, 0.068, 14.605], [0.854, 11.95, 8.817], [13.168, 9.863, 10.951], [9.49, 12.555, 4.842], [10.73, 13.456, 8.904], [12.403, 0.625, 14.581]], "Te": [[5.942, 6.135, 11.405], [6.443, 0.053, 13.816], [12.918, 8.14, 8.22], [13.314, 6.553, 12.374], [1.719, 6.411, 11.101], [6.418, 8.719, 2.348], [9.572, 10.123, 0.343], [9.29, 5.743, 1.16], [0.528, 14.664, 15.165], [6.575, 9.62, 13.508], [9.682, 2.291, 5.301], [11.393, 5.922, 4.713], [0.574, 9.141, 14.423], [12.306, 0.572, 8.613], [15.234, 14.901, 7.104], [8.784, 10.943, 9.695], [1.524, 11.464, 2.257], [3.17, 3.751, 4.149], [6.54, 5.524, 0.132], [14.296, 2.986, 4.768], [12.467, 8.362, 5.412], [13.693, 6.37, 1.237], [3.634, 12.244, 13.696], [9.6, 14.784, 11.267], [13.134, 12.629, 10.385], [7.041, 2.131, 2.027], [3.211, 2.76, 0.179], [9.391, 4.608, 11.65], [8.673, 7.356, 8.403], [3.079, 0.471, 11.626], [7.19, 13.064, 0.536], [15.209, 10.478, 6.5], [2.95, 8.465, 4.746], [0.69, 14.48, 11.293], [13.138, 10.504, 13.887], [10.421, 14.908, 2.372], [3.886, 1.194, 8.409], [4.021, 6.093, 13.812], [4.271, 4.178, 8.211], [7.047, 3.574, 8.238], [4.873, 7.159, 7.904], [6.939, 5.603, 4.902], [1.778, 14.604, 4.895], [11.808, 4.339, 8.269], [10.094, 8.931, 11.933], [9.808, 1.893, 14.469], [13.075, 2.602, 1.209], [4.373, 14.755, 6.249], [8.293, 14.321, 6.879], [6.05, 2.202, 11.927], [13.548, 10.852, 2.388], [0.771, 9.893, 10.75], [3.863, 8.961, 13.967], [12.057, 12.465, 6.026], [13.198, 2.345, 12.406], [5.435, 12.143, 4.345], [0.827, 2.922, 13.968], [2.713, 6.642, 1.277], [3.969, 14.652, 2.13], [0.426, 5.816, 6.719], [0.461, 2.803, 9.723], [10.305, 2.425, 9.628], [10.732, 12.167, 14.231], [8.782, 10.139, 6.068], [5.614, 13.352, 10.242], [14.336, 14.306, 3.11], [5.084, 8.568, 10.319], [10.957, 9.914, 2.873], [3.539, 10.88, 8.275], [1.022, 4.979, 2.695]]}}, "structure_as_vasp_had_left_it": {"cubic_cell_side_angstrom": 15.254, "positions_angstrom": {"Sb": [[7.364, 14.739, 2.842], [10.793, 6.677, 10.186], [12.878, 15.172, 5.495], [2.019, 8.433, 7.422], [11.638, 8.12, 14.476], [9.273, 5.115, 6.659], [7.942, 6.942, 13.573], [2.31, 11.308, 4.975], [6.953, 11.813, 7.96], [0.359, 8.704, 1.947], [7.883, 12.599, 11.889], [0.903, 12.472, 13.381], [14.727, 5.561, 9.495], [0.145, 1.648, 2.616], [9.906, 2.476, 2.142], [1.478, 3.277, 6.362], [4.592, 11.896, 1.504], [11.554, 4.169, 13.628], [6.81, 2.74, 5.051], [8.835, 7.412, 3.25], [5.895, 9.306, 4.94], [6.641, 0.727, 9.537], [0.34, 6.176, 14.314], [2.315, 3.563, 11.573], [3.539, 0.066, 14.567], [0.698, 11.943, 8.804], [13.113, 9.811, 10.976], [9.526, 12.345, 4.826], [10.692, 13.454, 8.886], [12.447, 0.552, 14.68]], "Te": [[6.476, 6.47, 10.966], [6.462, 0.042, 13.791], [12.557, 8.24, 8.226], [13.227, 6.477, 12.424], [1.709, 6.4, 11.064], [6.408, 8.766, 2.239], [9.68, 10.219, 0.397], [9.543, 6.063, 0.879], [0.556, 14.638, 15.162], [6.646, 9.607, 13.633], [9.565, 2.36, 5.377], [11.292, 5.88, 4.623], [0.614, 9.118, 14.373], [12.32, 0.602, 8.595], [15.243, 14.837, 7.067], [8.921, 10.907, 9.79], [1.541, 11.468, 2.205], [3.172, 3.827, 4.215], [6.162, 5.314, 15.048], [14.267, 2.959, 4.868], [12.504, 8.281, 5.324], [13.74, 6.331, 1.248], [3.689, 12.246, 13.734], [9.562, 14.818, 11.252], [13.07, 12.598, 10.424], [6.962, 2.175, 1.985], [3.29, 2.821, 0.098], [9.41, 4.535, 11.779], [8.439, 7.286, 8.694], [3.081, 0.463, 11.585], [7.194, 13.046, 0.589], [15.111, 10.386, 6.454], [2.863, 8.458, 4.678], [0.699, 14.404, 11.212], [13.228, 10.59, 13.871], [10.27, 14.929, 2.549], [3.883, 1.209, 8.398], [4.306, 6.11, 13.127], [4.243, 4.299, 8.282], [6.986, 3.556, 8.141], [4.796, 7.162, 7.761], [6.923, 5.623, 4.686], [1.786, 14.599, 4.83], [11.717, 4.428, 8.279], [10.069, 8.878, 12.164], [9.827, 1.792, 14.511], [13.046, 2.621, 1.271], [4.351, 14.748, 6.247], [8.232, 14.12, 6.843], [6.065, 2.185, 11.878], [13.66, 10.838, 2.417], [0.724, 9.818, 10.679], [3.937, 8.889, 13.803], [12.058, 12.411, 6.098], [13.209, 2.182, 12.436], [5.38, 12.049, 4.407], [0.837, 2.909, 13.972], [2.6, 6.43, 1.159], [4.006, 14.63, 2.145], [0.285, 5.87, 6.737], [0.305, 2.83, 9.71], [10.331, 2.402, 9.618], [10.804, 12.241, 14.18], [8.745, 9.948, 6.081], [5.64, 13.276, 10.254], [14.294, 14.321, 3.07], [5.005, 8.783, 10.04], [11.056, 9.861, 2.993], [3.433, 10.934, 8.223], [0.923, 4.985, 2.823]]}}, "notes_on_the_results": {"why_null": "Values of youngs_modulus_gpa, bulk_modulus_gpa and shear_modulus_gpa that aren't known to be sound are left out."}, "run_times": ["melt and quench on a learned NEP in LAMMPS, and an anneal on PET-MAD-S 1.6, 6 runs (100 atoms): 824 to 1,318 s each on 4 vCPUs (AMD EPYC).", "r²SCAN+rVV10 relaxation in our DFT code, 6 runs (100 atoms): 191 to 348 s each on 8 vCPUs (AMD EPYC, Intel Xeon).", "r²SCAN optical spectrum and HSE06 levels in our DFT code, 6 runs (100 atoms): 181 to 513 s each on 16 vCPUs (AMD EPYC, Intel Xeon)."]}